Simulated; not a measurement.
{"formula": "Mg14ZnSi", "space_group": "P-6m2", "property": "relaxed structure and formation energy", "method": {"name": "r²SCAN", "program": "dft", "known_error": "On alloys and other crystals with few anions or none in our tests, it missed measured formation enthalpies by 0.05 eV per atom and volumes by 1.5% on average. Its competing phases and elements may have used any of our builds. Put on one zero, their energies agreed within 0.13 meV per atom in nine of ten, but about one magnetic run in fifty ended in another state."}, "notes": ["A learned potential took the relaxation's first steps, and DFT finished it. No distortion of lower symmetry was looked for, except any that an order of spins or orbitals brings, so the crystal may be unstable against one.", "The hull is built from a list of measured and predicted phases of these elements, in the same method. Most of those were relaxed by a learned potential and then loosely by DFT, which in a few left the potential's cell as it was.", "The states at the Fermi level are averaged over about 0.1 eV.", "A label such as Mg1 counts that element's sites, in the structure's order.", "The formation energy is relative to hcp Mg, hcp Zn and diamond Si.", "The relaxed crystal is itself among the listed phases, one from the Materials Project."], "caution": "Some of these results are doubtful; see the notes after them.", "structure": {"cell": {"a": 6.219, "c": 10.08}, "sites": [["Mg", "2g", 0, 0, 0.2497], ["Mg", "3j", 0.8334, 0.1666, 0], ["Mg", "3k", 0.8344, 0.1656, 0.5], ["Mg", "6n", 0.4969, 0.5031, 0.2512], ["Zn", "1c", "1/3", "2/3", 0], ["Si", "1d", "1/3", "2/3", 0.5]], "relaxed_in": "r²SCAN", "before_relaxation": {"source": "a calculated one from the Alexandria database", "space_group": "P-6m2", "cell": {"a": 6.299, "c": 9.984}, "sites": [["Mg", "2g", 0, 0, 0.2515], ["Mg", "3j", 0.833, 0.167, 0], ["Mg", "3k", 0.8342, 0.1658, 0.5], ["Mg", "6n", 0.4964, 0.5036, 0.2538], ["Zn", "1c", "1/3", "2/3", 0], ["Si", "1d", "1/3", "2/3", 0.5]]}}, "values": {"formation_energy_eV_per_atom": 0.03, "energy_above_hull_meV_per_atom": 84, "cohesive_energy_eV_per_atom": 1.85, "band_gap_eV": 0.0, "states_at_fermi_level_per_eV_per_atom": 0.38, "unenhanced_sommerfeld_coefficient_mJ_per_K2_per_mol_of_atoms": 0.9, "density_g_per_cm3": 2.13, "volume_Å3_per_atom": 21.1, "magnetic_order": "none", "dimensions_of_bonding": 3, "is_polar": false, "nearest_neighbours_Å": {"Mg–Mg": 3.05, "Mg–Si": 3.06, "Mg–Zn": 3.08}, "neighbours": {"Mg1": "12 Mg (6 at 3.09 and 6 at 3.11 Å) [anticuboctahedron]", "Mg2": "10 Mg (2 at 3.09 and 8 at 3.11 Å) and 2 Zn at 3.11 Å [anticuboctahedron]", "Mg3": "10 Mg (4 at 3.09, 4 at 3.10 and 2 at 3.13 Å) and 2 Si at 3.11 Å [anticuboctahedron]", "Mg4": "10 Mg at 3.05 to 3.17 Å, 1 Si at 3.06 Å and 1 Zn at 3.08 Å [anticuboctahedron]", "Zn": "12 Mg (6 at 3.08 and 6 at 3.11 Å) [anticuboctahedron]", "Si": "12 Mg (6 at 3.06 and 6 at 3.11 Å) [anticuboctahedron]"}, "lowest_mixture_of_other_formulas": [{"formula": "Mg", "share_of_atoms": 0.719}, {"formula": "Mg2Si", "space_group": "Fm-3m", "share_of_atoms": 0.188, "formation_energy_eV_per_atom": -0.204, "structure_is_from": "the Materials Project"}, {"formula": "MgZn2", "space_group": "P6_3/mmc", "share_of_atoms": 0.094, "formation_energy_eV_per_atom": -0.165, "structure_is_from": "the Materials Project"}], "energy_above_that_mixture_meV_per_atom": 84}, "notes_on_the_results": {"notes": ["Learned potentials relaxed some other structures of this formula and put them higher, and DFT didn't calculate them, so one may still be lower. The nearest is in space group Amm2, and is estimated to lie about 5 meV per atom higher.", "No moments survive from a start with parallel spins."]}, "run_times": {"relaxation_and_ground_state": ["The learned potential PET-MAD, first guess at the structure, which DFT may not use (16 atoms): 9 s on 4 vCPUs (AMD EPYC).", "r²SCAN single point, 3 runs (16 atoms): from 16 s (144 k-points, light settings) to 22 s (144 k-points, spin-polarised, light settings) on 4 vCPUs (Intel Xeon), summing to 57 s.", "r²SCAN relaxation, 2 runs (16 atoms): 10 s (847 k-points, 4 steps) and 17 s (144 k-points, 7 steps) on 16 vCPUs.", "r²SCAN single point with band energies (16 atoms, 196 k-points, bands at 88 k-points): 34 s on 16 vCPUs (Intel Xeon).", "Together these used 21 vCPU-minutes."]}}